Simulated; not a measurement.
{"formula": "HfZrSeS5", "space_group": "Pm", "property": "large polarons", "method": {"name": "r²SCAN+rVV10, by Fröhlich's model and Feynman's solution of it, from the band masses, the Born charges and the vibrations at Γ, with the response to a field in r²SCAN", "program": "dft", "known_error": "In our tests on six simple semiconductors and halides, the electrons' coupling lay within 20% of the value that follows from measurements in five (listed by Devreese, arXiv:cond-mat/0004497) and was half of it in CuCl (whose measured phonon we took from memory), and holes, edges of d or f bands and compounds of Pb, Bi or Po weren't tested."}, "notes": ["Spin–orbit coupling is left out. Where an edge is made of the levels of Hf or Se, other than s levels, it can change that carrier's mass severalfold, and the other values change with the mass.", "Masses are in electron masses, at the polar phonons' energy from each band edge, and α is the Fröhlich coupling. The model leaves out short-range forces, which can trap a carrier whatever its α.", "Here k is in the reciprocal vectors of the cell that is given.", "The remaining notes are on the crystal's structure and ground state.", "The gap in r²SCAN+rVV10 is typically 20 to 30% too narrow, by our tests."], "caution": "Some of these results are doubtful; see the notes after them.", "structure": {"cell": {"a": 5.131, "b": 3.636, "c": 9.22, "beta": 97.88}, "sites": [["Hf", "1a", 0, 0, 0], ["Zr", "1b", 0.4267, 0.5, 0.6975], ["Se", "1a", 0.1695, 0, 0.504], ["S", "1a", 0.4755, 0, 0.9024], ["S", "1a", 0.6064, 0, 0.5358], ["S", "1b", 0.246, 0.5, 0.1679], ["S", "1b", 0.8415, 0.5, 0.171], ["S", "1b", 0.9516, 0.5, 0.7989]], "relaxed_in": "r²SCAN+rVV10", "starting_structure": "a calculated one, made by putting other elements into a structure from the Materials Project or the Crystallography Open Database and relaxing it with the learned potential PET-OMat"}, "values": {"electron_frohlich_coupling": null, "electron_polaron_binding_meV": null, "electron_polaron_mass_m_e": null, "hole_frohlich_coupling": 0.676, "hole_polaron_binding_meV": 23, "hole_polaron_mass_m_e": 0.83, "mean_longitudinal_polar_phonon_meV": 34}, "ground_state": {"method": "r²SCAN+rVV10", "program": "dft", "energy_above_hull_meV_per_atom": 10, "magnetic_order": "none"}, "notes_on_the_results": {"notes": ["ε∞ is 7.37 and ε₀ is 10.6, and 1/ε∞ − 1/ε₀, as a mean over directions, is 0.0384. The longitudinal polar modes that screen most lie between 27 and 43 meV.", "Electrons, at the zone-boundary point k = (0, 0, 0.5): the conductivity mass is 0.69, and α uses ⟨√m⟩² = 0.91. Summed over the polar modes, α is 0.68, and with a mean phonon of 34 meV the length √(ħ/2mω) is 11.0 Å. The polaron is bound by 23.5 meV, and its mass is 0.83. With the band's anisotropy, the coupling is taken to add to the polaron's mass as α = 1.00 would in a round band. By direction and band, the masses run from about 0.33 to 4.8 or more, so one mass stands for them only roughly. None of these numbers for the electrons counts as a value, since in r²SCAN+rVV10 another valley at a point near k = (0.5, 0, −0.5), or a flat stretch of the band, lies within 0.05 eV of their edge, and the model leaves that out.", "Holes, at a point near k = (0.18, 0, 0.07): the conductivity mass is 0.69, and α uses ⟨√m⟩² = 0.91. Summed over the polar modes, α is 0.68, and with a mean phonon of 34 meV the length √(ħ/2mω) is 11.0 Å. The polaron is bound by 23.4 meV, and its mass is 0.83. With the band's anisotropy, the coupling is taken to add to the polaron's mass as α = 1.04 would in a round band. By direction and band, the masses run from about 0.30 to 2.7 or more, so one mass stands for them only roughly.", "With so narrow a calculated gap, ε∞ and a light band's mass can be far off, and the polarons' values with them.", "The remaining notes are on the crystal's structure and ground state.", "The crystal's relaxation moved far from the starting structure."]}, "run_times": {"this_property": ["r²SCAN+rVV10 finite-difference Γ-point phonons with their ground state (8 atoms, 150 k-points): 97 s on 16 vCPUs (AMD EPYC).", "r²SCAN DFPT permittivity and Born charges with their ground state (8 atoms, 150 k-points, 585-point k-mesh for the density and further k-points of its own for the field's response): 1.8 min on 16 vCPUs (Intel Xeon).", "r²SCAN+rVV10 single point with band energies, 2 runs (8 atoms, 60 k-points): 8 s (bands at 105 k-points) and 9 s (bands at 197 k-points) on 16 vCPUs (AMD EPYC).", "r²SCAN+rVV10 single point with band energies, 3 runs (8 atoms, 60 k-points): from 6 s (bands at 1 k-point) to 8 s (bands at 14 k-points) on 4 vCPUs (AMD EPYC), summing to 21 s.", "Together these used 60 vCPU-minutes."]}}